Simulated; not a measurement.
{"material": "4 layers of WSe₂, stacked as AbA CaC AbA BcB", "series": ["4 layers of WSe₂: the stacking changes"], "method": "Plane-wave PAW DFT in VASP, with static nuclei and a dipole correction, for a free-standing stack. It's relaxed in r²SCAN+rVV10 at 380 eV and 12×12 k-points, and again in each of rev-vdW-DF2, optB86b-vdW and LDA, on that method's own lattice. The lattice is the lone layer's. HSE06-D3(BJ) gives single points on the r²SCAN+rVV10 structures, at 350 eV and 6×6 k-points. Levels are generalised Kohn–Sham ones, on the mesh and the lines of symmetry, or for HSE06 on its mesh and at the main method's edges and valleys. Spin–orbit coupling is left out unless it's named, and starts with spin were tried in r²SCAN+rVV10. Each layer's type of structure is assumed, and it may never have been made in that form. The stacking is chosen, and keeps its threefold symmetry. It needn't be the lowest. The FFT grids are set by hand, so that compared runs share them, and VASP warns wherever one is under its accurate size.", "definitions": "A stacking's letters are its planes' sites from the bottom, with capitals for the anions and a space between layers. Two layers are parallel if the sites run the same way from the first plane of each to its second. The binding energy is against the layers alone on the same lattice, per area of one interface, and a spacing is between the facing planes of atoms. The potential's step is the electrostatic potential in the vacuum above less that below, and so is positive where the dipole points up. An electron's vacuum level is that much higher below than above. The polarisation is the dipole per area, which is ε₀ times the step. The moved electrons are those that cross the middle of a gap as the layers are put together.", "known_errors": ["Against measurements, r²SCAN+rVV10's mean absolute error, as a share of their mean, is 16% for the steps of BN's and four dichalcogenides' parallel stacks of 2 to 6 layers (chiefly Wang et al., arXiv:2108.07659, and Cao et al., arXiv:2407.20303; 14 values, mostly too low; 18% in changes between like cases, with 13 of 16 the right way; mark met); 0.3% for hexagonal layers' lattice constants, against their bulk crystals' (11 values, mostly too high; 2.2% in changes between like cases, with 53 of 53 the right way; mark met); 1.6% for the distances between layers' middles, against their bulk crystals' (13 values, mostly too high; 3.4% in changes between like cases, with 67 of 67 the right way; mark met). The marks are our own, and were set beforehand.", "r²SCAN+rVV10's steps are 10% off measured ones in bilayers and 20% in thicker stacks, for BN and dichalcogenides. It puts MoS₂'s above those of WS₂, MoSe₂ and WSe₂, where the one study of all four puts it lowest.", "The LDA has no long-range dispersion. Its binding energies in an early sample of bilayers differ from r²SCAN+rVV10's by 34% (144 cases, mostly below, and 50% at worst).", "Band edges and gaps weren't checked against measurements. These methods' gaps, HSE06's included, are usually under a free layer's quasiparticle gap."], "layers": [{"layer": "WSe₂", "structure": "trigonal prismatic (H)", "r²SCAN+rVV10": {"own_lattice_constant_A": 3.303, "strain_percent": 0.0, "size_of_its_own_step_V": 0.0}}], "each_layer_against_the_one_below": ["parallel", "parallel", "parallel"], "lattice_constant_A": {"r²SCAN+rVV10": 3.303, "rev-vdW-DF2": 3.299, "optB86b-vdW": 3.297, "LDA": 3.252}, "binding_energy_meV_per_A2": {"r²SCAN+rVV10": 21.81, "LDA": 12.45}, "spacings_from_the_bottom_A": {"r²SCAN+rVV10": [3.282, 3.277, 3.281], "rev-vdW-DF2": [3.184, 3.184, 3.183], "optB86b-vdW": [3.2, 3.199, 3.199], "LDA": [3.082, 3.087, 3.08]}, "potential's_step_mV": {"r²SCAN+rVV10": -48.1, "rev-vdW-DF2": -53.5, "optB86b-vdW": -50.7, "LDA": -65.5, "HSE06-D3(BJ)": -45.3}, "methods_agree_on_its_sign": "yes", "polarisation_pC_per_m": {"r²SCAN+rVV10": -0.426, "rev-vdW-DF2": -0.474, "optB86b-vdW": -0.449, "LDA": -0.58, "HSE06-D3(BJ)": -0.401}, "rise_of_the_mean_potential_at_the_atoms_from_each_layer_to_the_next_mV": {"r²SCAN+rVV10": [53.1, -47.1, -54.0], "rev-vdW-DF2": [60.9, -52.2, -62.2], "rev-vdW-DF2 with spin–orbit coupling": [59.9, -51.6, -61.5], "optB86b-vdW": [57.1, -49.3, -58.3], "LDA": [76.0, -63.6, -77.8], "HSE06": [50.6, -44.3, -51.6]}, "electrons_moved_up_across_each_gap_1e12_per_cm2": {"r²SCAN+rVV10": [-1.49, 1.45, 1.47]}, "gap_eV": {"r²SCAN+rVV10": 1.292, "rev-vdW-DF2": 1.094, "rev-vdW-DF2 with spin–orbit coupling": 0.911, "optB86b-vdW": 1.122, "LDA": 1.015, "HSE06": 1.689}, "valence_and_conduction_edges_against_the_vacuum_above_eV": {"r²SCAN+rVV10": [-5.145, -3.854], "rev-vdW-DF2": [-5.166, -4.072], "rev-vdW-DF2 with spin–orbit coupling": [-5.085, -4.174], "optB86b-vdW": [-5.128, -4.006], "LDA": [-5.16, -4.145], "HSE06": [-5.319, -3.629]}, "their_places": {"r²SCAN+rVV10": ["Γ, with 7%, 31%, 46% and 17% on the layers from the bottom", "0.53 of the way from Γ to K, with 16%, 46%, 30% and 8% on the layers from the bottom"], "rev-vdW-DF2 with spin–orbit coupling": ["K, with 0%, 0%, 1% and 99% on the layers from the bottom", "0.56 of the way from Γ to K, with 17%, 46%, 29% and 8% on the layers from the bottom"], "HSE06": ["Γ, with 7%, 32%, 45% and 16% on the layers from the bottom", "0.53 of the way from Γ to K, with 16%, 44%, 31% and 9% on the layers from the bottom"]}, "r²SCAN+rVV10_structure": {"cell_A": [[2.8606, -1.6516, 0.0], [2.8606, 1.6516, 0.0], [0.0, 0.0, 37.0]], "fractional_positions": {"Se": "0.0000 0.0000 0.1867; 0.0000 0.0000 0.2769; 0.6667 0.6667 0.3656; 0.6667 0.6667 0.4557; 0.0000 0.0000 0.5443; 0.0000 0.0000 0.6344; 0.3333 0.3333 0.7231; 0.3333 0.3333 0.8133", "W": "0.3333 0.3333 0.2318; 0.0000 0.0000 0.4106; 0.3333 0.3333 0.5894; 0.6667 0.6667 0.7682"}}, "run_times": ["r²SCAN+rVV10 relaxation in VASP, 3 runs (3 atoms): 64 to 145 s each on 8 vCPUs (AMD EPYC).", "r²SCAN+rVV10 relaxation in VASP (12 atoms): 428 s on 16 vCPUs (AMD EPYC).", "r²SCAN+rVV10 single point and bands in VASP (12 atoms): 347 s on 32 vCPUs (AMD EPYC).", "rev-vdW-DF2 relaxation in VASP, 3 runs (3 to 12 atoms): 63 to 294 s each on 8 vCPUs (AMD EPYC, Intel Xeon).", "rev-vdW-DF2 single point and bands in VASP (12 atoms): 259 s on 16 vCPUs (AMD EPYC).", "rev-vdW-DF2 single point and bands with spin–orbit coupling in VASP (12 atoms): 555 s on 32 vCPUs (Intel Xeon).", "optB86b-vdW relaxation in VASP, 3 runs (3 to 12 atoms): 81 to 313 s each on 8 vCPUs (AMD EPYC, Intel Xeon).", "optB86b-vdW single point and bands in VASP (12 atoms): 294 s on 16 vCPUs (AMD EPYC).", "LDA relaxation in VASP, 3 runs (3 to 12 atoms): 29 to 346 s each on 8 vCPUs (AMD EPYC).", "LDA single point and bands in VASP (12 atoms): 165 s on 16 vCPUs (AMD EPYC).", "r²SCAN+rVV10 single points with spin in VASP (12 atoms): 689 s on 16 vCPUs (AMD EPYC).", "r²SCAN+rVV10 single points of the layers, together and alone, in VASP (12 atoms): 470 s on 16 vCPUs (Intel Xeon).", "HSE06-D3(BJ) single point in VASP (12 atoms): 1,019 s on 32 vCPUs (AMD EPYC)."]}